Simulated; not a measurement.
{"formula": "SrScIrO6", "space_group": "P312", "property": "electric field gradients and quadrupole couplings", "method": {"name": "r²SCAN", "program": "dft", "known_error": "These runs use the DFT code's usual PAW data, as the ground state did."}, "notes": ["The gradients are for atoms at rest. Vzz is the tensor's principal value of largest size. A coupling is the size of eQVzz/h, for the isotope's tabulated quadrupole moment Q (Stone, IAEA, INDC(NDS)-0833, 2021).", "Spin–orbit coupling is left out, which can move the gradients at and beside Ir. In our tests it moved some heavy elements' by next to nothing, and Bi's in Bi₂Se₃ by over half.", "The gradients are those of the magnetic state, whose order, uneven filling of the orbitals or slight distortion can give a site a gradient or an asymmetry that the structure's symmetry forbids. Where it makes a site's atoms differ, the largest is given. An NQR line leaves out the hyperfine field of that order, which would split it.", "The gradient at Ir depends on how its open d shell is filled, which spin–orbit coupling, left out here, can change. In our tests on four salts of Fe with nearly degenerate d orbitals, the splittings were mostly 1.6 to 3 times too large.", "The remaining notes are on the crystal's structure and ground state.", "Without a U, r²SCAN can turn an insulating oxide or halide with moments into a metal.", "The magnetic orders were compared without spin–orbit coupling, which is strong on Ir, and can change which is lowest.", "r²SCAN can give a metal moments that are too large, or that the real one lacks, and can choose the wrong order."], "caution": "Some of these results are doubtful; see the notes after them.", "structure": {"cell": {"a": 5.303, "c": 5.278}, "sites": [["Sr", "1a", 0, 0, 0], ["Sc", "1d", "1/3", "2/3", 0.5], ["Ir", "1f", "2/3", "1/3", 0.5], ["O", "6l", 0.3852, 0.0274, 0.7041]], "relaxed_in": "r²SCAN", "starting_structure": "a calculated one from the Alexandria database"}, "values": {"sites": {"Sr": {"Vzz_1e21_V_per_m2": -3.4, "asymmetry": 0.0, "isotope": "87Sr", "quadrupole_coupling_size_MHz": 25.1, "highest_NQR_line_MHz": 4.18}, "Sc": {"Vzz_1e21_V_per_m2": 1.37, "asymmetry": 0.0, "isotope": "45Sc", "quadrupole_coupling_size_MHz": 7.3, "highest_NQR_line_MHz": 1.56}, "Ir": {"Vzz_1e21_V_per_m2": 2.22, "asymmetry": 0.0, "Vzz_axis": "along c", "isotope": "191Ir", "quadrupole_coupling_size_MHz": 43.7, "highest_NQR_line_MHz": 21.9}, "O": {"Vzz_1e21_V_per_m2": 6.07, "asymmetry": 0.64, "isotope": "17O", "quadrupole_coupling_size_MHz": 3.76, "highest_NQR_line_MHz": 1.05}}}, "ground_state": {"method": "r²SCAN", "program": "dft", "energy_above_hull_meV_per_atom": 92, "magnetic_order": "ferromagnetic"}, "notes_on_the_results": {"notes": ["By Löwdin's projections in the DFT code, Ir's d orbitals hold 6.43 electrons, and dxy + dx²−y² − (dxz + dyz)/2 − dz² is +0.01, with z along the axis of Vzz. These counts move charge from anions to cations, so they compare only between sites with like neighbours, and to about 0.03 electron. A positive imbalance makes Vzz more positive, but uneven p orbitals, which aren't counted, often outweigh it.", "The gradient at Ir is less sure than the known error says.", "At Sr, Sc and O, a coarser mesh of k-points may change the gradient by up to a quarter, or by 0.04 × 10²¹ V/m² where it is small.", "The remaining notes are on the crystal's structure and ground state.", "The Ir ions lie on a symmetry axis and, by a rough count from the net moment, may have their d level partly filled. Uniform strains that split it led to no clearly lower state, but no run started from a Jahn–Teller distortion that alternates from ion to ion. So r²SCAN could have missed a gap that needs such a distortion, or an order of the orbitals or charges."]}, "run_times": {"this_property": ["r²SCAN single point with electric field gradients (9 atoms, 16×16×16 k-mesh, spin-polarised): 80 s on 16 vCPUs (Intel Xeon).", "r²SCAN single point with electric field gradients on a coarser k-mesh as a check (9 atoms, 1,452 k-points, spin-polarised): 1.8 min on 4 vCPUs (Intel Xeon).", "r²SCAN single point (9 atoms, 1,536 k-points, spin-polarised): 53 s on 16 vCPUs (AMD EPYC).", "Together these used 43 vCPU-minutes."]}}